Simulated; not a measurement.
{"formula": "Sr2GeO4", "space_group": "Fddd", "property": "point defect", "of": {"defect": "C on O's site"}, "method": {"name": "r²SCAN supercell at one k-point, searched from several starting structures in PBEsol, relaxed in VASP, given its energies by single points in our DFT code, corrected for its size, and set against HSE06's band edges", "program": "VASP 6.6.1 for the supercells' structures, with our DFT code for their energies, our DFT code for the band edges and the permittivity, and pydefect 0.10.1 for the correction", "known_error": "Twenty-four acceptors' levels were 0.26 eV from measured ones on average, and mostly too deep; formation energies were 0.5 eV off for Schottky and Frenkel pairs, nearly all in halides, and a like calculation of neutral oxygen vacancies was 0.8 eV off. All those tests but the oxygen vacancies' had VASP's energies for the supercells, and not our DFT code's. The cells weren't relaxed again in our DFT code, which would usually change the energies only slightly. A capture's relaxation and emission peak are more sensitive to that."}, "notes": ["Charges from +4 to −2 were calculated, in a supercell of 56 atoms whose images lie 10.5 Å apart. There, at one mean-value k-point, away from Γ, VASP relaxed 25 defect structures with PBEsol, and then, with r²SCAN, the best at each charge that the defect held. A relaxation stops, often at its first step in the second functional, once it is predicted to gain under 4 meV more in the first or 8 meV in the second, and that gain is counted. One that runs out of steps may have up to 50 meV left. The size correction (after Kumagai and Oba) uses a static permittivity of 7.5 to 9.4 by axis.", "The remaining notes are on the crystal's structure and ground state.", "The gap in r²SCAN is typically 20 to 30% too narrow, by our tests."], "caution": "Some of these results are doubtful; see the notes after them.", "values": {"host_band_gap_eV": 5.23, "stable_charges": [4, 3, 2, 1, 0, -1, -2], "further_charges_may_be_stable": true, "transition_levels": [{"charges": "+4/+3", "above_valence_band_eV": 1.35, "below_conduction_band_eV": 3.88}, {"charges": "+3/+2", "above_valence_band_eV": 1.81, "below_conduction_band_eV": 3.42}, {"charges": "+2/+1", "above_valence_band_eV": 2.58, "below_conduction_band_eV": 2.65}, {"charges": "+1/0", "above_valence_band_eV": 3.04, "below_conduction_band_eV": 2.2}, {"charges": "0/-1", "above_valence_band_eV": 3.73, "below_conduction_band_eV": 1.5}, {"charges": "-1/-2", "above_valence_band_eV": 4.87, "below_conduction_band_eV": 0.36}], "formation_energy_with_fermi_level_at_valence_band_top_eV": {"+4": -4.18, "+3": -2.83, "+2": null, "+1": 1.57, "0": 4.6, "-1": 8.34, "-2": 13.21}, "formation_energy_with_fermi_level_in_mid_gap_eV": 4.19, "growth_for_these_energies": {"favours_the_defect": "most", "chemical_potentials_from_elements_at_0_K_eV": {"C": 0.0, "O": -3.48}, "in_equilibrium_with": ["elemental C", "elemental Ge", "solid Sr₃GeO₅ from the Materials Project"]}, "unpaired_electrons": {"+4": 0, "+3": 1, "+2": null, "+1": 1, "0": 2, "-1": 1, "-2": 0}}, "structure": {"origin_choice": 2, "cell": {"a": 6.574, "b": 10.463, "c": 13.05}, "sites": [["Sr", "16f", 0.125, 0.439, 0.125], ["Ge", "8a", 0.125, 0.125, 0.125], ["O", "32h", 0.0327, 0.2689, 0.4441]], "relaxed_in": "r²SCAN", "starting_structure": "a calculated one from the Alexandria database"}, "ground_state": {"method": "r²SCAN", "program": "our DFT code", "energy_above_hull_meV_per_atom": 22, "magnetic_order": "none"}, "notes_on_the_results": {"notes": ["Aligned by the mean electrostatic potential, HSE06's valence-band top lies 0.80 eV below r²SCAN's, and its conduction-band bottom 0.27 eV above r²SCAN's, whose gap is 4.17 eV with the supercell's settings. Unless it is said below, a deep level stays put while those edges move, so its depth changes by that edge's shift.", "The formation energies and levels are from single points in our DFT code with r²SCAN, at the same k-point, on the structures that VASP relaxed: the perfect cell's and the defect's at charges of +4, +3, +2, +1, 0, −1 and −2. The elements' energies are our DFT code's too, as the chemical potentials are. The structures, the spins, the orbitals that decide which states count and the relaxation that follows a capture are VASP's. So are r²SCAN's own gap and band edges above.", "At a charge of −2, it has 1 Ge at 1.83 Å and 3 Sr at 2.47 to 2.60 Å, where O had 1 Ge at 1.77 Å and 3 Sr at 2.48 to 2.57 Å. At a charge of −1, with one unpaired electron and 75% of the atoms' spin on one C, it has 1 Ge at 1.87 Å and 3 Sr at 2.52 to 2.65 Å, where O had 1 Ge at 1.77 Å and 3 Sr at 2.48 to 2.57 Å. At a charge of 0, with two unpaired electrons and 76% of the atoms' spin on one C, it has 1 Ge at 1.91 Å and 3 Sr at 2.58 to 2.71 Å, where O had 1 Ge at 1.77 Å and 3 Sr at 2.48 to 2.57 Å. At a charge of +1, with one unpaired electron and 81% of the atoms' spin on one C, one O and one Ge, it has 1 O at 1.21 Å and 1 Sr at 2.71 Å, where O had 1 Ge at 1.77 Å and 3 Sr at 2.48 to 2.57 Å (of which 2 Sr are now 3.31 to 4.59 Å away and 1 Ge is now 2.17 Å away), and lies 1.9 Å off the site, and one Sr atom has moved 1.0 Å away from the defect's site. At a charge of +2, it has 1 O at 1.17 Å and 1 Sr at 2.71 Å, where O had 1 Ge at 1.77 Å and 3 Sr at 2.48 to 2.57 Å (of which 2 Sr are now 3.10 to 4.36 Å away and 1 Ge is now 2.41 Å away), and lies 1.7 Å off the site, and one Ge atom has moved 1.1 Å off its site.", "At a charge of +4 at least one starting structure didn't settle, or rearranged the whole cell, and is left out.", "O₂ is taken as no richer than at 1000 K and 1 bar, and all else is at 0 K. With the Fermi level near enough to the valence-band top its energy is below zero, so it would form until it had pushed the Fermi level back.", "The size correction reaches 3.9 eV, so the energy at a charge of +4 and +3 is less sure. Its structure at a charge of +4 and +3 isn't described here, and may differ by bonds that are broken or made. No charge more positive than +4 was calculated, though it may reach one, so a level may be missing, and the formation energy too high. Each charge's spin was chosen at a k-point that splits degenerate levels, and in PBEsol unless another came close there, so a higher one may be the true one. Only the nearest neighbours are listed, so longer bonds may be left out. HSE06 often makes so wide a gap too narrow, by a few tenths of an eV or, in the widest, by over 2 eV, so levels may lie further from one edge or both than is given, and one just inside the true gap may be missed. The edges' error also passes into the formation energies of charged states, and of those with a shallow or localised carrier.", "With two or more holes, this defect may have a lower structure than the search found, since the atoms around it can then bond or move in more ways than were tried. So the values that this is likeliest to change aren't given, and the others are for the structures that were found.", "The remaining notes are on the crystal's structure and ground state.", "The crystal lies 22 meV per atom above another structure of this formula, one from the Materials Project in space group Pna2_1."]}, "run_times": {"this_property": ["Our DFT code, r²SCAN single point (14 atoms, 45 k-points): 10 s on 4 vCPUs (AMD EPYC).", "Our DFT code, HSE06 single point with band energies (14 atoms, 3×3×3 k-mesh, bands at 2 k-points): 27 s on 16 vCPUs (AMD EPYC).", "Our DFT code, r²SCAN single point with band energies (14 atoms, 5×5×5 k-mesh, bands at 4 k-points): 11 s on 4 vCPUs (AMD EPYC).", "Our DFT code, r²SCAN DFPT Γ-point phonons, permittivity and Born charges with their ground state (14 atoms, 45 k-points, further k-points of its own for the field's response): 28 s on 16 vCPUs (AMD EPYC).", "pydefect, finite-size charge corrections, 28 runs: 2 to 3 s each on 4 vCPUs, summing to 71 s.", "Our DFT code, r²SCAN single point, 8 runs (56 atoms, 1 k-point): from 39 s (charged cell) to 93 s (spin-polarised, charged cell) on 4 vCPUs (Intel Xeon), summing to 7.9 min.", "Its runs, timed or not, include those on the perfect crystal, and any on an element, but not those behind its hull of competing phases."]}}